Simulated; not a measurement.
{"property": "capture of carriers at a defect's level", "host": "crystalline InGaZnO₄, with Ga and Zn ordered in rows", "formula": "InGaZnO4", "space_group": "P2/m", "defect": "N on a site of O next to a vacancy of In", "symbol": "N_O–v_In", "level": "(0/-1)", "method": "Every value is calculated by DFT, and not measured, in our plane-wave PAW DFT code. Each is under its method's name: the screened hybrid HSE06; DD-r²SCAN, which is r²SCAN with a share of 1/ε∞ = 0.247 of unscreened exact exchange; the middle-range hybrid HISS; or plain r²SCAN, whose gap is too narrow. The cell has 168 sites, on r²SCAN's lattice, with one mean-value k-point and smooth cutoffs centred on 510 eV (HSE06 and HISS) and 540 eV (DD-r²SCAN and r²SCAN). Each charge's start came from a search of many sites, shapes and spins in r²SCAN and HSE06, on an earlier build. HSE06 relaxed those starts. To find two states that a downhill path joins, one charge's structure is then given the other charge and relaxed. Each method relaxed both states at those spins, and followed each along the line through the minima, with closed shells kept unpolarised. Lower electronic states were searched for at both minima's structures, and not at the other points. The points take a looser SCF tolerance than the default, which moved a test's energy by under 0.2 meV. Where the carrier leaves its orbital on the defect, the difference of the two curves is extended as a straight line. Levels have Kumagai and Oba's correction (Phys. Rev. B 89, 195205), and count from that method's own band edges. The ions beyond the cell are added, as a second vibration that a point charge displaces, to the relaxation energies, Huang–Rhys factors, light, barriers and cross-sections. Cross-sections follow Alkauskas, Yan and Van de Walle (Phys. Rev. B 90, 075202), on each method's anharmonic curves. All take HSE06's electron–phonon coupling with the bands within 26 meV of the edge, uncorrected for the cell's charge, and a point charge's Sommerfeld factor at HSE06's harmonic mean mass. That analysis is by our own code. There is no spin–orbit coupling, dispersion term, vibrational entropy or narrowing of the gap by vibrations.", "lab_check": {"result": "This kind missed most of the marks that were set before it was compared with measurements. Only its levels passed. The figures are HSE06's, mostly for Si, Ge and GaN, and no gate oxide or silicon nitride was checked.", "levels": "Passed in HSE06 and DD-r²SCAN, and missed in the other two. 55 of 57 were found, and missed by 0.13 eV on average (10% of the gap), and by up to 0.67. DD-r²SCAN's missed by 0.13, HISS's by 0.18 and r²SCAN's by 0.28. Differences within a host missed by 0.14 eV, which is 90% of their mean size, though those over 0.2 eV had the right sign in 93% of pairs. The only three in oxides (Ga₂O₃ and ZnO) were all about 0.4 eV too shallow (34 to 71% of their depth). HSE06's gaps of GaN and AlN are 8% too narrow, and the other hybrids' 5 to 16% too wide. Oxides' gaps may be further off.", "relaxation_energies": "Missed. 20 were too large by 0.17 eV on average (53% of the measured mean), as an offset and not a factor, and the other hybrids' were larger still. In GaN about 0.07 eV of that comes from how the measured ones are defined. Changes within a host were good to 28%, and those over 0.1 eV had the right sign in 96% of pairs. Ten phonon energies were 37% too low, largely as they leave out the ions beyond the cell.", "light": "Missed. All 16 energies were too low, by 0.45 eV on average (17%; DD-r²SCAN's missed by 12% and HISS's by 11%) and by up to 1.3 in ZnO, though changes over 0.2 eV within a host all had the right sign. Ten widths in GaN were within 11% on average, but their order was unreliable.", "cross_sections": "Missed badly. 30 of 44 got a value. The 16 that release under three times their relaxation energy were off by a median factor of 10, and by up to 10⁵. The other 14 were off by a median factor of about 6,000, and by up to 10¹⁰ or more, nearly all too low, as were all 7 at attractive centres.", "barriers": "Missed. The cross-sections' own had a value for only 11, which missed by 0.02 eV on average, or as much as their size. Of the 16 classical barriers on the curves, 8 were under 0.1 eV, and the rest were 0.12 to 2.3 eV. So a high barrier or a small cross-section here doesn't show that the real capture is slow."}, "known_error": "A random sample, of 69 levels of 25 defects, was repeated in HSE06 in a cell about twice as large, at one k-point. In gaps over 2 eV the levels moved by 0.3% of the gap on average, the relaxation energies by 1.5% of their mean and the barriers by 5% of theirs. In narrower gaps those were 1.3%, 7% and 27%, the last mostly in a few cases. Cross-sections typically moved under twofold, but at worst by over 10⁵ (in Ge). By the later, fuller set of those repeats, about one in nine distances between the minima, and one in seven Huang–Rhys factors, moved by 10% or more. Searching 26 crossings in all coordinates changed their barriers by about 20% of their mean, and lowered 5 by over 0.1 eV. In a small cell, VASP's HSE06 repeated 172 sums of the two relaxation energies to 0.3% of their mean in the wider gaps, and to 0.5% in the narrower. In one more it ended in another electronic state, and was 55% higher. A barrier that rests on an extended curve is rough. Searching 61 defects again, with three times the random moves, found a lower state at 7 of their 183 stable charges (4%).", "definitions": "Q is the mass-weighted distance along the straight line from the higher charge's minimum (x = 0) to the lower's (x = 1). A charge's relaxation energy is its energy at the other's structure above its own minimum. Its phonon energy is from the cell's curvature along Q about that minimum, and its Huang–Rhys factor counts the phonons in its relaxation. A barrier on the curves is the least classical energy at which the two states meet, with the carrier at its band's edge. Tunnelling or a crossing off the line can make a real activation energy far lower, and a repulsive centre's field adds to it. Marcus's is (released − λ)²/4λ, for the mean relaxation energy λ, where the two are within twofold. A capture is inverted if it releases more than the final charge's relaxation energy. Light's energies are vertical ones, between the level and that band's edge. They're given where they lie in the gap and both charges keep the carrier on the defect, and don't show that it glows. A width is at half height, for a Gaussian. It takes one vibration along the line for all those in the cell, and so is narrower than they would give wherever soft and stiff ones both take part. A cross-section is for direct capture by many phonons alone, into one final structure, and is the coefficient over √(3kT/m), with the density-of-states mass. It leaves out capture through excited or hydrogen-like states, other vibrations, Auger capture and light, so a real one can be far larger. The carrier is taken to be in its band, though many oxides trap holes by themselves. A host's atom between the sites, with an empty site beside it, has sometimes just swung aside by about 1 Å, with its bonds whole. A small v is a vacancy.", "notes_with_values_in_HSE06_unless_they_name_another_method": ["Some of these results are doubtful; see the notes after them."], "band_gap_eV": {"HSE06": 3.02, "DD-r²SCAN": 4.08, "HISS": 4.04, "r²SCAN": 1.79}, "level_above_valence_band_eV": {"HSE06": 2.6, "DD-r²SCAN": 3.27, "HISS": 3.22, "r²SCAN": 1.63}, "distance_between_the_minima_u½Å": {"HSE06": 3.95, "DD-r²SCAN": 4.79, "HISS": 4.84, "r²SCAN": 3.52}, "longest_move_of_an_atom_Å": {"HSE06": 0.39, "DD-r²SCAN": 0.57, "HISS": 0.55, "r²SCAN": 0.36}, "part_of_each_relaxation_energy_from_ions_beyond_the_cell_eV": 0.26, "states": [{"charge": 0, "net_spin_μB": 2, "structure_in_HSE06": "One N lies between the sites, with 1 O at 1.24 Å and 1 In at 2.50 Å. A 6-fold site of In is empty, 1.65 Å from the N. A 4-fold site of O is empty, 1.17 Å from the N. The two empty sites are 2.21 Å apart. Of the host's other atoms, these have drawn apart: In–O from 2.17 to 3.14 Å.", "relaxation_energy_eV": {"HSE06": 1.54, "DD-r²SCAN": 1.69, "HISS": 1.79, "r²SCAN": 1.26}, "phonon_energy_meV": {"HSE06": 25, "DD-r²SCAN": 21, "HISS": 21, "r²SCAN": 26}, "Huang_Rhys_factor": {"HSE06": 54.0, "DD-r²SCAN": 73.0, "HISS": 76.0, "r²SCAN": 42.0}}, {"charge": -1, "net_spin_μB": 1, "structure_in_HSE06": "One O lies between the sites, with 1 N at 1.34 Å, 1 Zn at 2.10 Å and 1 In at 2.31 Å. One N lies between the sites, with 1 O at 1.34 Å, 1 Ga at 2.00 Å and 1 In at 2.23 Å. A 6-fold site of In is empty, 1.91 Å from the O and 2.02 Å from the N. A 4-fold site of O is empty, 2.31 Å from the O and 1.04 Å from the N. A 4-fold site of O is empty, 1.09 Å from the O and 2.40 Å from the N. Those two atoms are 1.34 Å apart.", "relaxation_is_a_rough_one_from_an_extended_curve_in": "HSE06, DD-r²SCAN, HISS and r²SCAN", "relaxation_energy_eV": {"HSE06": 1.89, "DD-r²SCAN": 2.33, "HISS": 2.4, "r²SCAN": 1.67}, "phonon_energy_meV": {"HSE06": 34, "DD-r²SCAN": 35, "HISS": 35, "r²SCAN": 35}, "Huang_Rhys_factor": {"HSE06": 52.0, "DD-r²SCAN": 63.0, "HISS": 65.0, "r²SCAN": 44.0}}], "electron_capture": {"reaction": "N_O–v_In(0) + e⁻ → N_O–v_In(-1)", "centre": "neutral", "energy_released_eV": {"HSE06": 0.42, "DD-r²SCAN": 0.82, "HISS": 0.82, "r²SCAN": 0.16}, "Marcus's_barrier_eV": {"HSE06": 0.24, "DD-r²SCAN": 0.18, "HISS": 0.19, "r²SCAN": 0.29}, "absorbed_light_that_frees_the_carrier_eV": {"HSE06": 1.96, "DD-r²SCAN": 2.5, "HISS": 2.61, "r²SCAN": 1.42}, "doubts_on_the_cross_section": "The coupling along the line is very weak, as it is where symmetry forbids it, so other vibrations, or a band just past the edge, may carry the capture.", "direct_multiphonon_cross_section_at_300_K_cm²": {"HSE06": 6.7e-22, "DD-r²SCAN": 4.6e-21, "HISS": 2.8e-21}, "its_range_among_the_hybrids_in_decades": 0.8, "in_HSE06": {"coupling_eV_per_u½Å": 0.0014, "coupling_taken_at": "N_O–v_In(-1)", "Sommerfeld_factor_at_300_K": 1.0, "coefficient_at_300_K_cm³_per_s": 1.6e-14, "cross_section_cm²": {"150 K": 1.3e-24, "450 K": 8.7e-21}, "its_activation_energy_near_300_K_eV": 0.19}}, "hole_capture": {"reaction": "N_O–v_In(-1) + h⁺ → N_O–v_In(0)", "centre": "attractive", "energy_released_eV": {"HSE06": 2.6, "DD-r²SCAN": 3.27, "HISS": 3.22, "r²SCAN": 1.63}, "barrier_rests_on_an_extended_curve_in": "HSE06 and r²SCAN", "barrier_on_the_curves_eV": {"r²SCAN": 0.05}, "Marcus's_barrier_eV": {"HSE06": 0.11, "DD-r²SCAN": 0.2, "HISS": 0.15, "r²SCAN": 0.0}, "emitted_light_eV": {"HSE06": 1.06, "DD-r²SCAN": 1.58, "HISS": 1.43, "r²SCAN": 0.37}, "its_width_at_0_K_eV": {"HSE06": 0.5, "DD-r²SCAN": 0.5, "HISS": 0.52}, "doubts_on_the_cross_section": "An attractive centre often captures much faster through its hydrogen-like states.", "direct_multiphonon_cross_section_at_300_K_cm²": {"HSE06": 1e-17, "DD-r²SCAN": 2.3e-21, "HISS": 7.8e-20}, "its_range_among_the_hybrids_in_decades": 3.6, "in_HSE06": {"coupling_eV_per_u½Å": 0.021, "coupling_taken_at": "N_O–v_In(-1)", "Sommerfeld_factor_at_300_K": 18.0, "coefficient_at_300_K_cm³_per_s": 8.4e-11, "cross_section_cm²": {"150 K": 3.6e-18, "450 K": 3.2e-17}, "its_activation_energy_near_300_K_eV": 0.06}}, "agreement_between_methods": {"the_level_lies": {"in the gap's upper half": "HSE06, DD-r²SCAN, HISS and r²SCAN"}, "the_lower_barrier_on_the_curves_is": {"the electron's": "HSE06, DD-r²SCAN and HISS", "the hole's": "r²SCAN"}, "the_electron's_capture_is": {"not inverted": "HSE06, DD-r²SCAN, HISS and r²SCAN"}, "the_hole's_capture_is": {"inverted": "HSE06, DD-r²SCAN, HISS and r²SCAN"}, "range_of_λ_among_the_hybrids_as_percent_of_its_mean": 20}, "atoms_in_HSE06": {"orbital_that_takes_the_carrier": "By Löwdin's projections at x = 0.5 and one k-point, which can make like atoms differ, it has 45% on N1 (mostly p), 21% on O1 (mostly p) and 6% on In2 (mostly p), and 1% on the half of the atoms that is furthest from the defect.", "bonds_and_near_distances_that_change_most_Å_from_0_to_-1": ["Ga1–N1 2.420 → 2.002", "O4–N1 3.886 → 4.264", "O5–N1 3.269 → 3.557", "In2–N1 2.500 → 2.232", "O4–O1 3.310 → 3.549", "Zn2–O9 2.441 → 2.244", "Zn1–O1 2.261 → 2.099", "Ga1–O10 1.964 → 2.088", "In3–O1 2.421 → 2.310"], "shortest_distances_between_a_vacancy's_neighbours_Å": ["O–N 1.24 → 1.34 (3.30 in the perfect crystal)", "O–O 2.77 → 2.84 (2.86 in the perfect crystal)", "O–N 2.75 → 2.93 (2.95 in the perfect crystal)", "O–O 3.09 → 3.09 (2.86 in the perfect crystal)", "O–O 3.25 → 3.25 (2.95 in the perfect crystal)", "O–N 3.24 → 3.46 (2.86 in the perfect crystal)"], "columns": "atom | place at x = 0, in Å from the defect's middle | move to x = 1, in Å | moments at x = 0 and 1, in μB | Bader charges likewise", "nearest_atoms": ["N1 | 0.22 0.41 0.39 | -0.21 0.25 0.21 | 1.15 0.62 | -0.07 -0.49", "O1 | 1.47 0.43 0.38 | -0.12 0.17 0.14 | 0.52 0.27 | -0.70 -0.78", "Ga1 | -0.86 0.26 2.54 | 0.08 0.01 -0.15 | 0.05 0.02 | 1.95 1.93", "O2 | -1.09 -1.66 -1.73 | 0.02 0.01 -0.01 | 0.01 0.01 | -1.27 -1.27", "In1 | -2.67 -0.80 -0.78 | 0.01 0.01 -0.05 | 0.01 0.01 | 1.95 1.93", "In2 | -0.86 2.25 -0.91 | 0.03 -0.09 0.10 | 0.06 0.02 | 1.96 1.93", "O3 | -2.38 -0.57 2.04 | -0.02 -0.01 0.17 | 0.01 0.00 | -1.33 -1.35", "O4 | 2.54 -1.69 -1.92 | 0.00 0.00 0.01 | 0.00 0.00 | -1.30 -1.30", "O5 | 0.69 -2.83 0.50 | 0.00 -0.01 0.00 | 0.00 0.00 | -1.32 -1.32", "O6 | 0.76 1.59 -2.04 | 0.01 0.04 -0.02 | 0.03 0.00 | -1.30 -1.32", "O7 | 0.69 -0.78 2.70 | 0.04 -0.07 0.06 | 0.03 0.00 | -1.32 -1.33", "O8 | -2.48 1.16 -1.67 | -0.03 0.01 -0.02 | 0.01 0.00 | -1.30 -1.30", "O9 | -0.94 2.12 2.49 | -0.02 0.08 0.12 | 0.02 0.03 | -1.33 -1.33", "Zn1 | 2.34 0.27 2.46 | -0.04 0.00 -0.10 | 0.03 0.01 | 1.35 1.35", "In3 | 2.32 2.31 -0.88 | -0.04 -0.05 0.09 | 0.03 0.01 | 1.97 1.97", "O10 | -1.04 0.23 4.50 | 0.04 0.01 -0.03 | 0.00 0.00 | -1.35 -1.34", "Zn2 | -0.89 2.22 4.93 | -0.01 -0.01 -0.07 | 0.00 0.00 | 1.35 1.36"]}, "curves_in_HSE06": {"columns": "x | Q in u½Å | the cell's energy in eV above its own minimum, of N_O–v_In(0) | of N_O–v_In(-1). Brackets mark a point that the curve leaves out, as one charge's electrons are changing their state there or before it, and a dash one that wasn't obtained.", "points": ["-1.57 | -6.20 | 2.290 | (3.511)", "-1.12 | -4.42 | 1.385 | (2.589)", "-0.72 | -2.84 | 0.591 | (1.811)", "-0.34 | -1.33 | 0.133 | (1.367)", "0.00 | 0.00 | 0.000 | (1.242)", "0.25 | 0.99 | 0.076 | 0.968", "0.50 | 1.97 | 0.309 | 0.459", "0.75 | 2.96 | 0.708 | 0.122", "1.00 | 3.95 | 1.277 | 0.000", "1.27 | 5.01 | 2.087 | 0.164", "1.51 | 5.97 | (2.910) | 0.620", "1.75 | 6.92 | – | 1.418", "2.00 | 7.89 | – | 2.615"]}, "host_crystal": {"primitive_cell_Å": ["6.6346 0.0248 0.0275", "-1.6479 2.8543 0.0000", "1.6985 0.9806 8.6074"], "supercell_matrix": [[-2, -3, 1], [0, 3, -1], [-1, -3, -1]], "nearest_image_Å": 13.2, "means_over_directions_in_r²SCAN": {"optical_permittivity": 4.05, "static_permittivity": 11.9, "mean_longitudinal_optical_phonon_meV": 70}, "masses_of_one_band_and_valley_in_HSE06": {"electron": {"density_of_states": 0.25, "harmonic_mean": 0.25}, "hole": {"density_of_states": 2.1, "harmonic_mean": 1.7}}}, "notes_on_the_results": {"notes_with_values_in_HSE06_unless_they_name_another_method": ["This N_O–v_In(0) lies 0.16 eV above the lowest that was found at that charge, and so is metastable. The level between the two charges' lowest states is at 2.75 eV from the valence band's edge.", "In N_O–v_In(0), N has left its site.", "In N_O–v_In(-1), N has left its site.", "N_O–v_In(-1) is never the lowest charge (a negative U), by at least 0.21 eV: 0 and -3 are equal at 2.54 eV from the valence band's edge.", "In r²SCAN an atom ended over 0.25 Å from its start, so the values are for another structure than HSE06's.", "In r²SCAN the carrier changes its orbital on the defect between the minima. The curves keep to one orbital, so barriers beyond that change are less sure."]}, "run_times": ["HSE06 relaxation and search for lower electronic states in our DFT code, 4 runs (167 atoms): 29 to 38 s each on one H100.", "HSE06 in our DFT code: both charges' relaxations, the points of both curves, and the searches for lower electronic states (167 atoms): 282 s on one H100.", "HSE06 relaxation of the perfect supercell, and band edges in the primitive cell, in our DFT code (168 atoms): 20 s on one H200.", "HSE06 electron–phonon couplings with the band edges in our DFT code (167 atoms): 115 s on one H100.", "DD-r²SCAN in our DFT code: both charges' relaxations, the points of both curves, and the searches for lower electronic states (167 atoms): 368 s on one H100.", "DD-r²SCAN relaxation of the perfect supercell, and band edges in the primitive cell, in our DFT code (168 atoms): 27 s on one H200.", "HISS in our DFT code: both charges' relaxations, the points of both curves, and the searches for lower electronic states (167 atoms): 482 s on one H100.", "HISS relaxation of the perfect supercell, and band edges in the primitive cell, in our DFT code (168 atoms): 41 s on one H200.", "r²SCAN in our DFT code: both charges' relaxations, the points of both curves, and the searches for lower electronic states (167 atoms): 1,802 s on 32 vCPUs (AMD EPYC 9755).", "r²SCAN relaxation of the perfect supercell, and band edges in the primitive cell, in our DFT code (168 atoms): 18 s on 32 vCPUs (AMD EPYC)."]}